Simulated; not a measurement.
{"formula": "Ti2Rh3Sn", "space_group": "P-3m1", "property": "electric field gradients and quadrupole couplings", "method": {"name": "r²SCAN", "program": "dft", "known_error": "In our tests on 74 crystals, 83 quadrupole couplings of various elements lay typically 10% from the measured ones, and within 25% four times in five, though small ones can be far off."}, "notes": ["The gradients are for atoms at rest. Vzz is the tensor's principal value of largest size. A coupling is the size of eQVzz/h, for the isotope's tabulated quadrupole moment Q (Stone, IAEA, INDC(NDS)-0833, 2021). A site's number counts its element's sites in the structure's order.", "Spin–orbit coupling is left out, which can move the gradients at and beside Sn. In our tests it moved some heavy elements' by next to nothing, and Bi's in Bi₂Se₃ by over half."], "caution": "Some of these results are doubtful; see the notes after them.", "structure": {"cell": {"a": 4.384, "c": 11.21}, "sites": [["Ti", "1a", 0, 0, 0], ["Ti", "1b", 0, 0, 0.5], ["Ti", "2d", "1/3", "2/3", 0.1703], ["Rh", "2c", 0, 0, 0.2182], ["Rh", "2d", "1/3", "2/3", 0.4301], ["Rh", "2d", "1/3", "2/3", 0.9294], ["Sn", "2d", "1/3", "2/3", 0.6718]], "relaxed_in": "r²SCAN", "starting_structure": "a calculated one from the Alexandria database"}, "values": {"sites": {"Ti1": {"Vzz_1e21_V_per_m2": -2.94, "asymmetry": 0.0, "Vzz_axis": "along c (towards a neighbouring Rh)", "isotope": "49Ti", "quadrupole_coupling_size_MHz": 17.5, "highest_NQR_line_MHz": 3.76}, "Ti2": {"Vzz_1e21_V_per_m2": 7.01, "asymmetry": 0.0, "Vzz_axis": "along c", "isotope": "49Ti", "quadrupole_coupling_size_MHz": 41.8, "highest_NQR_line_MHz": 8.97}, "Ti3": {"Vzz_1e21_V_per_m2": 1.19, "asymmetry": 0.0, "Vzz_axis": "along c (towards a neighbouring Rh)", "isotope": "49Ti", "quadrupole_coupling_size_MHz": 7.12, "highest_NQR_line_MHz": 1.53}, "Rh1": {"Vzz_1e21_V_per_m2": 4.48, "asymmetry": 0.0}, "Rh2": {"Vzz_1e21_V_per_m2": 0.44, "asymmetry": 0.0}, "Rh3": {"Vzz_1e21_V_per_m2": -1.68, "asymmetry": 0.0}, "Sn": {"Vzz_1e21_V_per_m2": -4.62, "asymmetry": 0.0}}}, "ground_state": {"method": "r²SCAN", "program": "dft", "energy_above_hull_meV_per_atom": 50, "magnetic_order": "none"}, "notes_on_the_results": {"notes": ["At Rh1, Rh2, Rh3 and Sn, a coarser mesh of k-points may change the gradient by up to a quarter, or by 0.04 × 10²¹ V/m² where it is small."]}, "run_times": {"this_property": ["r²SCAN single point with electric field gradients (12 atoms, 1,125 k-points): 13 s on 16 vCPUs (AMD EPYC).", "r²SCAN single point with electric field gradients (12 atoms, 605 k-points): 30 s on 4 vCPUs (AMD EPYC).", "Together these used 5.5 vCPU-minutes."]}}